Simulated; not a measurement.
{"formula": "Mn4CoIrSi2", "space_group": "P-4m2", "property": "Bader charges", "method": {"name": "r²SCAN, with Bader's analysis of the density", "program": "our DFT code", "known_error": "In our tests on over 100 crystals, our DFT code's and VASP's mean charges of an element differed by 0.01 e in the median, and by about 0.3 e at most, in perchlorates, where our DFT code's match a calculation with all the electrons."}, "notes": ["Sites are numbered by element in the order of the structure's list, and are given only where an element's atoms differ by 0.05 e or more.", "A Bader charge is not an oxidation state: in a salt it's usually smaller, and in an alloy it also counts how the atoms share the space.", "Our own script averages the atoms' charges, and gives any maximum of the density on a bond between two like atoms of a non-metal or metalloid to those atoms.", "Electrons between the atoms, as in an electride, count as an atom's unless the density has a maximum there.", "The values leave out spin–orbit coupling.", "The remaining notes are on the crystal's structure and ground state.", "r²SCAN puts the magnetic metals Cr, Fe and Co too low in energy beside many of their compounds, so one that has been made can seem unstable, most of all where that element is among its competing phases.", "r²SCAN can give a metal moments that are too large, or that the real one lacks, and can choose the wrong order.", "r²SCAN's large moments on Mn made several metals' volumes over 5% too large in our tests."], "structure": {"cell": {"a": 4.072, "c": 5.788}, "sites": [["Mn", "1a", 0, 0, 0], ["Mn", "1c", 0.5, 0.5, 0.5], ["Mn", "2g", 0, 0.5, 0.2311], ["Co", "1b", 0.5, 0.5, 0], ["Ir", "1d", 0, 0, 0.5], ["Si", "2g", 0, 0.5, 0.7719]], "relaxed_in": "r²SCAN", "starting_structure": "a calculated one from the Open Quantum Materials Database"}, "values": {"mean_charges_e": {"Mn": 0.42, "Co": -0.37, "Ir": -1.45, "Si": 0.06}, "charges_of_unlike_sites_e": {"Mn1": 0.01, "Mn2": 0.49, "Mn3": 0.6}, "mean_basin_volumes_Å3": {"Mn": 10.3, "Co": 11.6, "Ir": 18.9, "Si": 12.2}}, "ground_state": {"method": "r²SCAN", "program": "our DFT code", "energy_above_hull_meV_per_atom": 122, "magnetic_order": "ferrimagnetic"}, "run_times": {"this_property": ["Our DFT code, r²SCAN single point with Bader charges (8 atoms, 864 k-points, spin-polarised): 2.4 min on 4 vCPUs (AMD EPYC)."]}}